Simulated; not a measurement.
{"title": "Ligand's removal by a hydrogen atom, on α-cristobalite SiO₂(101) with 4.9 single silanols per nm²: first Ta(NMe₂)₅ binds at O–H and loses NMe₂ as HNMe₂; and in this step an H atom takes the grafted group's NMe₂, as HNMe₂", "sort": "ligand's removal by a hydrogen atom", "process": "Steps of this sort occur in a plasma's half-cycle of atomic layer deposition. These molecules and this surface are one of many combinations that were calculated for comparison, and need not be a working process.", "equation": "O–Ta(NMe₂)₄* + H → O–Ta(NMe₂)₃* + HNMe₂", "notation": "A star marks what is bound to the surface. The atoms before a grafted atom count the surface's hydrogens that its ligands have taken, and it may be bonded to more. NMe₂ is dimethylamido.", "surface": "α-cristobalite SiO₂(101) with 4.9 single silanols per nm², carrying the product of O–H* + Ta(NMe₂)₅ → O–Ta(NMe₂)₄* + HNMe₂. Its Ta atom is bonded to one O of the face's own", "molecules": ["Ta(NMe₂)₅, pentakis(dimethylamido)tantalum (PDMAT)", "H, hydrogen atom", "HNMe₂, dimethylamine"], "series": [{"series": "on several surfaces: first Ta(NMe₂)₅ binds at X–H and loses NMe₂ as HNMe₂; and in this step an H atom takes the grafted group's NMe₂, as HNMe₂", "what_changes": "the surface", "here": "α-cristobalite SiO₂(101) with 4.9 single silanols per nm²"}, {"series": "on α-cristobalite SiO₂(101) with 4.9 single silanols per nm²: first TaL₅ binds at O–H and loses L as HL; and in this step an H atom takes the grafted group's L, as HL", "what_changes": "the ligand L", "here": "NMe₂"}, {"series": "on α-cristobalite SiO₂(101) with 4.9 single silanols per nm²: first a precursor of Ta binds at O–H and loses NMe₂ as HNMe₂; and in this step an H atom takes the grafted group's NMe₂, as HNMe₂", "what_changes": "the rest of the precursor", "here": "Ta(NMe₂)₅"}], "method": {"slab": "The slab was cut from the bulk crystal, with two sheets of tetrahedra. Its lowest layers are held at the bulk's places, and their cut bonds are capped with H. Its top was annealed with the learned potential PET-MAD-S 1.6, and r²SCAN+rVV10 then chose among several forms. The cell has r²SCAN+rVV10's own lattice constants. For this record DFT relaxed all but the 40 held atoms of the slab's 148 (TaSi₃₂C₈H₃₉N₄O₆₄), in a periodic cell of 12.86 by 12.86 Å at 99° (1.63 nm²) that is 27.5 Å high.", "dft": "Plane-wave PAW DFT in our DFT code, with a cutoff of 540 eV (around which the plane waves fade out), the Γ point alone, Gaussian smearing of 0.01 eV and a dipole correction. Each gas is one molecule in a box, at the same cutoff. Structures were converged on r²SCAN+rVV10's own forces, to 0.03 eV/Å unless a doubt says otherwise, by our optimiser, in which a learned potential only chooses the next point. Each energy is then a single point with a search for lower electronic states, magnetic ones included. The values in HSE06-D3(BJ), rev-vdW-DF2 and RPBE are such single points on r²SCAN+rVV10's structures, and not those methods' own minima or saddles. RPBE has no dispersion term, so can put a state that dispersion binds, as it does a large adsorbed molecule, far too high.", "search": "Paths were searched with the potential PET-MAD (PET-MAD-S 1.6, learned from r²SCAN without spin), with D3(BJ) added. From 4 choices of reacting atoms it relaxed 224 poses with the bonds half made, tried to climb from 32 of them to saddles, and drove the bonds from 20 other starts, and found 14 paths, repeats included. 3 of the lowest paths were then tried in DFT. The record gives one that runs downhill from the gas if there is one, and otherwise the lowest, preferring those without side reactions. Each saddle has a negative curvature in DFT, and was followed down on both sides. A lower path, or another reaction altogether, may exist. Any barrier between the gas and the path's start wasn't searched for in DFT.", "clusters": "A value “on a cluster” is the slab's in HSE06-D3(BJ), plus the named method's less HSE06-D3(BJ)'s on C5H24N4O2SiTa, which is cut from each structure around the reacting atoms, with H on its 7 cut bonds. A gas is its own cluster. Those runs are our DFT code's, all-electron and scalar-relativistic, with the functionals in x2c-TZVPPall with added diffuse functions, and with no counterpoise correction. Whatever the cluster leaves out, such as most of a molecule's binding by dispersion, stays the hybrid's. As a test of the cut, the change from r²SCAN+rVV10 to HSE06-D3(BJ) in the barrier differs by 0.05 eV between cluster and slab, or 14% of that value.", "zero_point_terms": "They are harmonic, from the vibrations of 17 atoms at and around the reacting bonds, with all the others held. Each is for r²SCAN+rVV10's own states, and needn't suit a method whose value is between others.", "warnings": "The optimiser's points go through the program's interface for dynamics, which can warn of a trajectory's energy whenever the search jumps to an unrelated structure. A real change of electronic state at a given structure shows against its single point, and is then listed as a doubt."}, "known_errors": ["This sort of step hasn't been checked against measurements. Where 17 of our saddles' energies from the gas were set against experiments, mostly for small molecules on silicon and metals, r²SCAN+rVV10 was off by 0.38 eV on average (70% of their mean size), and too low in 16. On the same structures the error was 0.30 eV (55%) in rev-vdW-DF2, 0.28 eV (51%) in RPBE.", "In 97 random steps of this kind, searched with one potential, a second search with twice the tries found a path more than 0.1 eV lower, or one with no barrier, in 16, where barriers averaged 0.9 eV. Three slower ones hadn't ended, and neither search can find a mechanism that wasn't among its routes.", "On our structures, mostly of non-metals, VASP's single points repeated 133 of r²SCAN+rVV10's barriers to 0.008 eV on average (1% of their mean size), and 159 reaction energies to 0.012 eV (1%). A finer k-mesh moved such values by under 0.01 eV on average (under 1%), and by 0.17 eV at most.", "Energies are electronic ones, extrapolated to no smearing, with no zero-point, thermal or entropy terms and no spin–orbit coupling. They hold for this slab and coverage, and the slab's size wasn't varied for this case."], "doubts": ["Some of these results are doubtful; see the notes after them."], "reacting_bonds": {"site_and_mechanism": "at the ligand's N", "bonds_to_form": ["H149–N123"], "bonds_free_to_break_or_stay": ["Ta112–N123"]}, "outcome": "One saddle was found on the path. The path's largest rise is from the path's end to the products apart.", "values": [{"quantity": "barrier", "definition": "The energy of the saddle less that of the adsorbed complex. The path itself starts 0.09 eV above the latter, and no barrier between those two was calculated.", "eV": {"r²SCAN+rVV10": 0.38, "HSE06-D3(BJ)": 0.28, "rev-vdW-DF2": 0.31, "RPBE": 0.36, "ωB97M-V on a cluster": 0.38}, "agreement": "The slab's 3 methods with dispersion span 0.10 eV, or 26% of r²SCAN+rVV10's value.", "zero_point_term_to_add_eV": {"r²SCAN+rVV10": -0.03}}, {"quantity": "saddle's energy from the gas", "definition": "The energy of the saddle less that of the reactants apart. It's negative where the saddle lies below the gas's level.", "eV": {"r²SCAN+rVV10": -0.49, "HSE06-D3(BJ)": -0.37, "rev-vdW-DF2": -0.55, "RPBE": -0.23, "ωB97M-V on a cluster": -0.3}, "agreement": "The slab's 3 methods with dispersion agree on the sign, and span 0.18 eV, or 37% of r²SCAN+rVV10's value. RPBE, without dispersion, has the same sign as r²SCAN+rVV10.", "zero_point_term_to_add_eV": {"r²SCAN+rVV10": 0.13}}, {"quantity": "reverse barrier, with further reactions", "definition": "The energy of the saddle less that of the path's end. It isn't that of the equation as written, since other bonds have changed too (in the path's end, H102–N114 formed).", "eV": {"r²SCAN+rVV10": 1.29, "HSE06-D3(BJ)": 1.54, "rev-vdW-DF2": 1.23, "RPBE": 1.43, "ωB97M-V on a cluster": 1.78}, "agreement": "The slab's 3 methods with dispersion span 0.31 eV, or 24% of r²SCAN+rVV10's value.", "zero_point_term_to_add_eV": {"r²SCAN+rVV10": -0.27}}, {"quantity": "largest rise, with further reactions", "definition": "Each method's own largest rise from one state to a later one, between the reactants and the products, among the states that it calculated. In r²SCAN+rVV10 it's from the path's end to the products apart. It isn't that of the equation as written, since other bonds have changed too (in the surface after the step, H102–N114 formed; in the path's end, H102–N114 formed).", "eV": {"r²SCAN+rVV10": 0.87, "HSE06-D3(BJ)": 0.83, "rev-vdW-DF2": 0.76, "RPBE": 0.36, "ωB97M-V on a cluster": 1.03}, "agreement": "The slab's 3 methods with dispersion span 0.11 eV, or 13% of r²SCAN+rVV10's value.", "zero_point_term_to_add_eV": {"r²SCAN+rVV10": -0.17}}, {"quantity": "adsorption energy, with the surface already a radical", "definition": "The energy of the adsorbed complex less that of the reactants apart. In that state the surface already has unpaired spins, so the gas isn't merely adsorbed. Only places near the reacting sites were searched.", "eV": {"r²SCAN+rVV10": -0.87, "HSE06-D3(BJ)": -0.65, "rev-vdW-DF2": -0.86, "RPBE": -0.59, "ωB97M-V on a cluster": -0.68}, "agreement": "The slab's 3 methods with dispersion agree on the sign, and span 0.22 eV, or 25% of r²SCAN+rVV10's value. RPBE, without dispersion, has the same sign as r²SCAN+rVV10.", "zero_point_term_to_add_eV": {"r²SCAN+rVV10": 0.16}}, {"quantity": "reaction energy, with further reactions", "definition": "The energy of the products apart less that of the reactants apart. It's negative where the step releases energy. The surface after was relaxed from this path's end, and may not be in its lowest form. It isn't that of the equation as written, since other bonds have changed too (in the surface after the step, H102–N114 formed).", "eV": {"r²SCAN+rVV10": -0.91, "HSE06-D3(BJ)": -1.08, "rev-vdW-DF2": -1.02, "RPBE": -1.89, "ωB97M-V on a cluster": -1.05}, "agreement": "The slab's 3 methods with dispersion agree on the sign, and span 0.17 eV, or 19% of r²SCAN+rVV10's value. RPBE, without dispersion, has the same sign as r²SCAN+rVV10.", "zero_point_term_to_add_eV": {"r²SCAN+rVV10": 0.23}}, {"quantity": "reaction energy to the lowest product found", "definition": "The same equation's energy, to the lowest product of a separate search over sites and conformers, which a learned potential proposed and DFT relaxed. No path to that product was calculated. This case's series take this value. Its route or site, before it relaxed: at the ligand's N. In it Ta112 is bonded to O105, N141, N132 and N114.", "eV": {"r²SCAN+rVV10": -0.91, "HSE06-D3(BJ)": -1.12, "rev-vdW-DF2": -1.01, "RPBE": -2.03}, "agreement": "The slab's 3 methods with dispersion agree on the sign, and span 0.21 eV, or 23% of r²SCAN+rVV10's value. RPBE, without dispersion, has the same sign as r²SCAN+rVV10."}, {"quantity": "reaction energy before anything leaves, with further reactions", "definition": "The energy of the path's end less that of the reactants apart. It isn't that of the equation as written, since other bonds have changed too (in the path's end, H102–N114 formed).", "eV": {"r²SCAN+rVV10": -1.78, "HSE06-D3(BJ)": -1.91, "rev-vdW-DF2": -1.78, "RPBE": -1.67, "ωB97M-V on a cluster": -2.08}, "agreement": "The slab's 3 methods with dispersion agree on the sign, and span 0.13 eV, or 7% of r²SCAN+rVV10's value. RPBE, without dispersion, has the same sign as r²SCAN+rVV10.", "zero_point_term_to_add_eV": {"r²SCAN+rVV10": 0.4}}, {"quantity": "desorption energy of what leaves, with further reactions", "definition": "The energy of the products apart less that of the path's end. It includes the surface's relaxation afterwards, and no barrier to it was searched for. It isn't that of the equation as written, since other bonds have changed too (in the surface after the step, H102–N114 formed; in the path's end, H102–N114 formed).", "eV": {"r²SCAN+rVV10": 0.87, "HSE06-D3(BJ)": 0.83, "rev-vdW-DF2": 0.76, "RPBE": -0.23, "ωB97M-V on a cluster": 1.03}, "agreement": "The slab's 3 methods with dispersion agree on the sign, and span 0.11 eV, or 13% of r²SCAN+rVV10's value. RPBE, without dispersion, has the opposite sign to r²SCAN+rVV10.", "zero_point_term_to_add_eV": {"r²SCAN+rVV10": -0.17}}], "rate_constants": {"about": "log₁₀ of rates in s⁻¹ over one saddle at one site, by harmonic transition-state theory. Each takes its method's energies, and r²SCAN+rVV10's quantum vibrations of the atoms that the zero-point terms cover, with those under 50 cm⁻¹ raised to that. The spread is that of the methods with dispersion. It isn't the whole error, since tunnelling, other paths, anharmonic motion and the other atoms' entropy are left out. None is given where a barrier is too low for the theory, or from a molecule that the method binds by under 3kT. They haven't been checked against measurements, and aren't rates of growth or etching.", "tables": [{"of": "From the adsorbed complex over the saddle. The molecule can desorb instead, so this doesn't rank gases by how readily they react. Another stretch of the step rises by more than this barrier, so the whole step can be slower.", "rates": [{"celsius": 100, "log10_per_second": {"r²SCAN+rVV10": 8.0, "HSE06-D3(BJ)": 9.4, "rev-vdW-DF2": 9.0, "RPBE": 8.4, "ωB97M-V on a cluster": 8.1}, "spread_in_decades": 1.4}, {"celsius": 200, "log10_per_second": {"r²SCAN+rVV10": 9.1, "HSE06-D3(BJ)": 10.1, "rev-vdW-DF2": 9.8, "RPBE": 9.3, "ωB97M-V on a cluster": 9.1}, "spread_in_decades": 1.0}, {"celsius": 300, "log10_per_second": {"r²SCAN+rVV10": 9.7, "HSE06-D3(BJ)": 10.6, "rev-vdW-DF2": 10.4, "RPBE": 10.0, "ωB97M-V on a cluster": 9.8}, "spread_in_decades": 0.9}, {"celsius": 400, "log10_per_second": {"r²SCAN+rVV10": 10.2, "HSE06-D3(BJ)": 11.0, "rev-vdW-DF2": 10.8, "RPBE": 10.4, "ωB97M-V on a cluster": 10.3}, "spread_in_decades": 0.8}]}]}, "states": {"about": "All of these are r²SCAN+rVV10's, unless a key names another method. An atom's number is its place in the cell, and a bonded neighbour is any atom within about 1.3 times the sum of the covalent radii, which at a saddle can be a mere contact. Energies count from the surface before the step, with any arriving gas far away. An imaginary wavenumber is from DFT's curvature along a direction that the optimiser's model gave, so its size is a lower limit. Stiff vibrations are the harmonic ones above 1300 cm⁻¹, of the atoms around the reacting bonds alone. Atoms' moments are Hirshfeld's. A slab's gap and edges are those of the whole thin slab at its k-points, surface states and underside included, so they aren't the material's own. Where a molecule has no bound empty level, its LUMO is a state of its box. The dipole is the whole cell's, and is positive where its positive end is on top.", "in_order": [{"state": "the surface before the step", "is": "a minimum", "lengths_Å": {"Ta112–N123": 1.98}, "bonded_neighbours_Å": {"Ta112": "N132 1.95, N123 1.98, N141 2.03, N114 2.06, O105 2.02", "N123": "C122 1.46, C124 1.46, Ta112 1.98"}, "bader_charges_e": {"Ta112": 2.7, "N123": -1.24}, "gap_eV": {"r²SCAN+rVV10": 3.82, "HSE06-D3(BJ)": 4.75}, "band_edges_from_the_vacuum_eV": {"r²SCAN+rVV10": {"highest_filled": -5.05, "lowest_empty": -1.23}, "HSE06-D3(BJ)": {"highest_filled": -5.66, "lowest_empty": -0.91}}, "dipole_e_Å": 0.6}, {"state": "the arriving gas", "is": "an atom of H", "bonded_neighbours_Å": {"H149": "none"}, "bader_charges_e": {"H149": 0.0}, "moments_muB": {"molecule": 1.0, "H149": 1.0}}, {"state": "the adsorbed complex", "is": "a minimum off the path, the lowest that was found with the gas whole, which may lie at another site", "energy_eV": -0.87, "lengths_Å": {"H149–Ta112": 1.94, "H149–H109": 1.68}, "bonded_neighbours_Å": {"H109": "O106 0.98", "Ta112": "H149 1.94, N132 1.98, N123 2.03, N141 2.03, N114 2.21, O105 2.02", "H149": "Ta112 1.94"}, "bader_charges_e": {"H109": 0.61, "Ta112": 2.69, "H149": -0.54}, "moments_muB": {"cell": 1.0, "N114": 0.6}, "gap_eV": {"r²SCAN+rVV10": 1.15, "HSE06-D3(BJ)": 1.93}, "dipole_e_Å": 0.74, "other_bonds_since_the_reactants": "Ta112–H149 formed"}, {"state": "the path's start", "is": "a minimum", "energy_eV": -0.78, "lengths_Å": {"H149–N123": 2.08, "Ta112–N123": 2.22}, "other_bonds_since_the_reactants": "Ta112–H149 formed"}, {"state": "the saddle", "is": "a saddle", "energy_eV": -0.49, "lengths_Å": {"H149–N123": 1.45, "Ta112–N123": 2.27}, "angles_deg": {"Ta112–N123–H149": 55}, "imaginary_wavenumber_per_cm": 1254, "bonded_neighbours_Å": {"Ta112": "H149 1.86, N132 1.95, N141 2.02, N114 2.09, N123 2.27, O105 2.00", "N123": "C122 1.45, C124 1.45, Ta112 2.27", "H149": "Ta112 1.86"}, "bader_charges_e": {"Ta112": 2.57, "N123": -1.02, "H149": -0.11}, "moments_muB": {"cell": 1.0, "N123": 0.39, "Ta112": 0.31, "H149": 0.11}, "gap_eV": {"r²SCAN+rVV10": 1.65, "HSE06-D3(BJ)": 2.44}, "dipole_e_Å": 0.64, "other_bonds_since_the_reactants": "Ta112–H149 formed"}, {"state": "the path's end", "is": "a minimum", "energy_eV": -1.78, "lengths_Å": {"H149–N123": 1.02, "Ta112–N123": 2.4}, "bonded_neighbours_Å": {"Ta112": "O105 1.94, N132 1.97, N141 2.01, N114 2.21, N123 2.40", "N123": "H149 1.02, C122 1.48, C124 1.48, Ta112 2.40", "H149": "N123 1.02"}, "bader_charges_e": {"Ta112": 2.35, "N123": -1.08, "H149": 0.36}, "moments_muB": {"cell": 1.0, "Ta112": 0.78}, "gap_eV": {"r²SCAN+rVV10": 1.83, "HSE06-D3(BJ)": 2.76}, "dipole_e_Å": 1.29, "other_bonds_since_the_reactants": "H102–N114 formed, and O98–H102 parted"}, {"state": "the surface after the step", "is": "a minimum", "stiff_vibrations_per_cm": [1432, 1565], "bonded_neighbours_Å": {"Ta112": "O105 1.91, N132 1.94, N141 1.97, N114 2.11"}, "bader_charges_e": {"Ta112": 2.29}, "moments_muB": {"cell": 1.0, "Ta112": 0.78}, "gap_eV": {"r²SCAN+rVV10": 2.15, "HSE06-D3(BJ)": 2.97}, "band_edges_from_the_vacuum_eV": {"r²SCAN+rVV10": {"highest_filled": -3.55, "lowest_empty": -1.4}, "HSE06-D3(BJ)": {"highest_filled": -4.06, "lowest_empty": -1.09}}, "dipole_e_Å": 1.06, "other_bonds_since_the_reactants": "H102–N114 formed, and O98–H102 parted"}, {"state": "the leaving gas", "is": "a molecule of C₂H₇N", "lengths_Å": {"H149–N123": 1.01}, "bonded_neighbours_Å": {"N123": "H149 1.01, C124 1.45, C122 1.45", "H149": "N123 1.01"}, "bader_charges_e": {"N123": -1.03, "H149": 0.34}, "homo_lumo_gap_eV": {"r²SCAN+rVV10": 5.15, "HSE06-D3(BJ)": 5.61}}]}, "structures": {"about": "Positions in Å of the reacting groups and the atoms that hold them, with the vacuum along +z. The slab is periodic in its plane, so two bonded atoms may be printed a cell apart. The minima and saddles are r²SCAN+rVV10's.", "the path's start": "O105 4.88 11.54 14.19; Ta112 4.65 11.95 16.14; N114 2.77 11.04 15.98; C122 7.52 11.97 17.63; N123 6.86 11.96 16.34; C124 7.80 11.68 15.28; H125 6.79 12.09 18.43; H126 8.24 12.80 17.66; H127 8.09 11.05 17.78; H128 8.48 12.54 15.16; H129 7.28 11.52 14.34; H130 8.41 10.81 15.52; N132 4.91 13.90 15.94; C133 3.61 14.50 15.71; N141 4.37 12.14 18.14; H149 5.50 10.40 16.53", "the saddle": "O105 4.90 11.55 14.20; Ta112 4.62 12.01 16.12; N114 2.76 11.07 15.95; C122 7.56 12.14 17.59; N123 6.88 12.00 16.32; C124 7.82 11.75 15.24; H125 6.85 12.09 18.41; H126 8.06 13.12 17.63; H127 8.33 11.38 17.73; H128 8.39 12.66 15.04; H129 7.30 11.46 14.34; H130 8.54 10.96 15.51; N132 4.79 13.95 15.97; C133 3.50 14.62 15.89; N141 4.43 12.04 18.13; H149 6.03 10.83 16.43", "the path's end": "O105 4.89 11.61 14.19; Ta112 4.66 11.92 16.09; N114 2.63 11.11 15.80; C122 7.57 12.76 17.44; N123 7.06 11.96 16.31; C124 7.95 12.10 15.14; H125 6.93 12.63 18.30; H126 7.56 13.82 17.15; H127 8.59 12.48 17.69; H128 8.00 13.14 14.84; H129 7.56 11.52 14.31; H130 8.97 11.76 15.38; N132 4.57 13.87 16.29; C133 3.38 14.59 16.73; N141 4.82 10.97 17.85; H149 7.13 10.99 16.60"}, "notes_on_the_results": {"doubts": ["In the adsorbed complex the surface's own atoms have moments of 1.0 μB in all, where they had almost none. So an electron has already passed, or a bond has opened, and any value that counts from that state isn't from the unreacted gas.", "By the path's end, H102–N114 formed, and O98–H102 parted too. The equation doesn't show that, and the energies include it."]}, "run_times": ["search for the lowest product with the learned potential PET-MAD and D3(BJ), 2 runs (149 to 158 atoms): 768 to 850 s each on 16 vCPUs (AMD EPYC).", "first guesses at the step's saddles with the learned potential PET-MAD and D3(BJ) (158 atoms): 582 s on 16 vCPUs (Intel Xeon).", "relaxations with a learned potential, and not DFT (148 atoms): 64 s on one shared H100.", "checks of the proposed structures with the learned potential PET-MAD and D3(BJ) (158 atoms): 68 s on 8 vCPUs (AMD EPYC).", "r²SCAN+rVV10 relaxation in our DFT code, with the learned potential PET-MAD choosing the steps, 13 runs (112 to 149 atoms): 40 to 1,685 s each on 16 vCPUs (AMD EPYC, Intel Xeon).", "r²SCAN+rVV10 single point in our DFT code, with a search for lower electronic states, 16 runs (112 to 149 atoms): 43 to 587 s each on 16 vCPUs (AMD EPYC, Intel Xeon).", "r²SCAN+rVV10 relaxation of a molecule in our DFT code, with the learned potential PET-MAD choosing the steps (46 atoms): 52 s on 16 vCPUs (AMD EPYC).", "r²SCAN+rVV10 single point of a molecule in our DFT code, with a search for lower electronic states (46 atoms): 48 s on 16 vCPUs (AMD EPYC).", "search for the step's paths with the learned potential PET-MAD and D3(BJ) (149 atoms): 5,628 s on 16 vCPUs (AMD EPYC).", "r²SCAN+rVV10 relaxation of a molecule in our DFT code, with the learned potential PET-MAD choosing the steps, 3 runs (1 to 10 atoms): 23 to 27 s each on 8 vCPUs (AMD EPYC).", "r²SCAN+rVV10 single point of a molecule in our DFT code, with a search for lower electronic states, 3 runs (1 to 10 atoms): 22 to 27 s each on 8 vCPUs (AMD EPYC).", "r²SCAN+rVV10 search for saddles and their ends in our DFT code, with the learned potential PET-MAD choosing the steps (149 atoms): 3,566 s on 16 vCPUs (AMD EPYC).", "rev-vdW-DF2 single point in our DFT code, with a search for lower electronic states, 2 runs (139 to 148 atoms): 72 to 129 s each on 16 vCPUs (AMD EPYC, Intel Xeon).", "RPBE single point in our DFT code, with a search for lower electronic states, 2 runs (139 to 148 atoms): 63 to 69 s each on 16 vCPUs (AMD EPYC).", "HSE06-D3(BJ) single point in our DFT code, with a search for lower electronic states (139 atoms): 20 s on one H100.", "ωB97M-V single point in our DFT code, with a search for lower electronic states (139 atoms): 61 s on one H100.", "rev-vdW-DF2 single point of a molecule in our DFT code, with a search for lower electronic states, 2 runs (1 to 10 atoms): 17 s each on 8 vCPUs (AMD EPYC).", "RPBE single point of a molecule in our DFT code, with a search for lower electronic states, 2 runs (1 to 10 atoms): 10 to 11 s each on 8 vCPUs (AMD EPYC).", "HSE06-D3(BJ) single point of a molecule in our DFT code, with a search for lower electronic states, 2 runs (1 to 10 atoms): 9 to 21 s each on 8 vCPUs (AMD EPYC).", "HSE06-D3(BJ) single point in our DFT code, with a search for lower electronic states (148 atoms): 17 s on one H200.", "rev-vdW-DF2 single points on 4 structures in our DFT code, with a search for lower electronic states (149 atoms): 1,202 s on 16 vCPUs (Intel Xeon).", "RPBE single points on 4 structures in our DFT code, with a search for lower electronic states (149 atoms): 619 s on 16 vCPUs (Intel Xeon).", "HSE06-D3(BJ) single points on 4 structures in our DFT code, with a search for lower electronic states (149 atoms): 73 s on one H100.", "r²SCAN+rVV10 force constants by finite differences in our DFT code, 5 runs (139 to 149 atoms): 898 to 2,885 s each on 16 vCPUs (AMD EPYC, Intel Xeon).", "r²SCAN+rVV10 force constants by finite differences in our DFT code, 2 runs (1 to 10 atoms): 34 to 159 s each on 8 vCPUs (AMD EPYC).", "single points of a molecule or a capped cluster in HSE06-D3(BJ), ωB97M-V, r²SCAN+rVV10, in a triple-zeta basis, in our DFT code, 7 runs (1 to 37 atoms): 3 to 438 s each on 8 vCPUs (AMD EPYC, Intel Xeon)."]}